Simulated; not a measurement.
{"formula": "RbVO(PO4)", "space_group": "P2_12_12_1", "property": "phonon spectrum", "method": {"name": "harmonic phonons by finite displacements in r²SCAN+U", "program": "The DFT code for the forces and phonopy 4.13 for the interpolation, with our own scripts for the force constants and sums", "known_error": "In our tests of r²SCAN on magnetic insulators, mostly with a U, the highest optical frequency at Γ, without any longitudinal shift, was typically 1% from the measured one and at worst 35% (17 crystals), and the entropy, which lacks the spins' part, up to 22% too low (4)."}, "notes": ["The force constants are from frozen waves at 8 distinct wavevectors, on a superlattice that is at least 15 Å across.", "The LO–TO splitting is from Born charges and ε∞ found by perturbation theory with PBEsol+U, on the crystal as relaxed in PBEsol+U, with a U of 2.4 eV on V, so the longitudinal modes and the highest frequency are less sure than the rest.", "The optical frequencies at Γ are without the shift of the longitudinal modes.", "The sums over the modes are given whether or not the crystal survives to each temperature, and leave out anharmonicity, thermal expansion and the spins' part.", "An instability between the calculated wavevectors could be missed, as could a weak one to a uniform strain.", "The Debye temperature is that of a Debye spectrum with the same mean frequency, and can lie far from the usual one, which rests on the sound waves.", "The dispersion's lines are in the reciprocal axes of the conventional cell, and run from Γ up to the wave that doubles the primitive cell. A point with * is interpolated, which is least sure for the lowest branches, and can make a real mode imaginary. At ζ = 0 the longitudinal modes have their shift for that direction. Only the lowest and the highest modes are listed, and … stands for the rest.", "Wavevectors q are in the reciprocal axes of the conventional cell.", "The remaining notes are on the crystal's structure and ground state.", "A real form can lie above another if it is made at high pressure or temperature. DFT can also misrank two forms, as r²SCAN puts rutile above anatase, and hcp Co above bcc.", "r²SCAN+U can choose the wrong magnetic order, or give one to a crystal that really has none.", "A U can give moments to a compound with one d electron that really has none, as it does the metal SrVO₃, and VO₂, whose ions really pair."], "caution": "The crystal's structure or ground state is in some doubt; see the notes after the results.", "values": {"has_imaginary_modes": false, "highest_frequency_cm-1": 1165, "optical_frequencies_at_gamma_cm-1": [60, 65, 67, 67, 76, 78, 78, 83, 86, 86, 90, 93, 95, 98, 100, 107, 107, 118, 119, 127, 133, 144, 146, 149, 153, 179, 180, 185, 186, 191, 216, 218, 228, 242, 246, 249, 253, 258, 263, 284, 286, 287, 308, 336, 338, 344, 347, 351, 367, 383, 385, 388, 396, 407, 414, 422, 440, 523, 532, 534, 535, 555, 558, 559, 560, 566, 578, 586, 589, 643, 648, 657, 662, 957, 961, 963, 963, 979, 983, 987, 991, 1009, 1015, 1025, 1029, 1032, 1039, 1042, 1080, 1090, 1123, 1142, 1157], "highest_longitudinal_frequency_at_gamma_cm-1": 1164, "frequencies_at_zone_boundary_cm-1": {"q = (0, 1/2, 1/2)": [37, 37, 49, 49, 62, 62, 69, 69, 78, 78, 80, 80, 90, 90, 92, 92, 104, 104, 105, 105, 122, 122, 126, 126, 144, 144, 153, 153, 178, 178, 185, 185, 217, 217, 218, 218, 240, 240, 246, 246, 275, 275, 275, 275, 306, 306, 322, 322, 360, 360, 369, 369, 372, 372, 393, 393, 412, 412, 430, 430, 541, 541, 542, 542, 558, 558, 560, 560, 573, 573, 582, 582, 651, 651, 662, 662, 960, 960, 962, 962, 983, 983, 987, 987, 1018, 1018, 1028, 1028, 1044, 1044, 1059, 1059, 1124, 1124, 1162, 1162], "q = (0, 1/2, 0)": [46, 46, 50, 50, 64, 64, 68, 68, 74, 74, 80, 80, 85, 85, 89, 89, 97, 97, 106, 106, 122, 122, 132, 132, 142, 142, 154, 154, 177, 177, 187, 187, 210, 210, 224, 224, 242, 242, 251, 251, 268, 268, 270, 270, 313, 313, 333, 333, 347, 347, 358, 358, 385, 385, 392, 392, 409, 409, 449, 449, 529, 529, 534, 534, 559, 559, 563, 563, 570, 570, 587, 587, 649, 649, 657, 657, 961, 961, 962, 962, 982, 982, 989, 989, 1019, 1019, 1027, 1027, 1033, 1033, 1061, 1061, 1131, 1131, 1164, 1164], "q = (0, 0, 1/2)": [47, 47, 53, 53, 62, 62, 71, 71, 74, 74, 81, 81, 87, 87, 97, 97, 104, 104, 110, 110, 116, 116, 127, 127, 138, 138, 157, 157, 174, 174, 186, 186, 198, 198, 238, 238, 244, 244, 249, 249, 269, 269, 283, 283, 290, 290, 332, 332, 348, 348, 361, 361, 384, 384, 399, 399, 413, 413, 428, 428, 534, 534, 544, 544, 554, 554, 560, 560, 573, 573, 586, 586, 651, 651, 671, 671, 958, 958, 964, 964, 983, 983, 986, 986, 1013, 1013, 1029, 1029, 1038, 1038, 1085, 1085, 1121, 1121, 1150, 1150], "q = (1/2, 0, 0)": [49, 49, 50, 50, 68, 68, 73, 73, 77, 77, 84, 84, 93, 93, 97, 97, 100, 100, 110, 110, 117, 117, 121, 121, 138, 138, 159, 159, 176, 176, 186, 186, 198, 198, 232, 232, 236, 236, 253, 253, 261, 261, 285, 285, 303, 303, 335, 335, 353, 353, 366, 366, 368, 368, 400, 400, 411, 411, 433, 433, 527, 527, 535, 535, 559, 559, 562, 562, 572, 572, 596, 596, 650, 650, 655, 655, 958, 958, 962, 962, 985, 985, 998, 998, 1018, 1018, 1027, 1027, 1036, 1036, 1083, 1083, 1096, 1096, 1150, 1150], "q = (1/2, 1/2, 0)": [54, 54, 61, 61, 64, 64, 68, 68, 74, 74, 81, 81, 89, 89, 95, 95, 104, 104, 105, 105, 114, 114, 126, 126, 141, 141, 156, 156, 179, 179, 180, 180, 212, 212, 220, 220, 238, 238, 246, 246, 269, 269, 275, 275, 321, 321, 325, 325, 354, 354, 361, 361, 380, 380, 384, 384, 420, 420, 436, 436, 530, 530, 532, 532, 562, 562, 563, 563, 573, 573, 584, 584, 653, 653, 653, 653, 959, 959, 962, 962, 985, 985, 991, 991, 1023, 1023, 1027, 1027, 1040, 1040, 1060, 1060, 1135, 1135, 1137, 1137], "q = (1/2, 1/2, 1/2)": [55, 55, 55, 55, 70, 70, 70, 70, 81, 81, 81, 81, 94, 94, 94, 94, 106, 106, 106, 106, 119, 119, 119, 119, 143, 143, 143, 143, 181, 181, 181, 181, 218, 218, 218, 218, 241, 241, 241, 241, 276, 276, 276, 276, 317, 317, 317, 317, 367, 367, 367, 367, 377, 377, 377, 377, 422, 422, 422, 422, 542, 542, 542, 542, 556, 556, 556, 556, 579, 579, 579, 579, 655, 655, 655, 655, 960, 960, 960, 960, 986, 986, 986, 986, 1028, 1028, 1028, 1028, 1051, 1051, 1051, 1051, 1136, 1136, 1136, 1136], "q = (1/2, 0, 1/2)": [56, 56, 64, 64, 64, 64, 67, 67, 74, 74, 78, 78, 95, 95, 98, 98, 105, 105, 106, 106, 111, 111, 135, 135, 142, 142, 151, 151, 174, 174, 183, 183, 198, 198, 231, 231, 246, 246, 247, 247, 270, 270, 279, 279, 297, 297, 334, 334, 353, 353, 358, 358, 384, 384, 393, 393, 414, 414, 430, 430, 534, 534, 545, 545, 554, 554, 558, 558, 578, 578, 580, 580, 651, 651, 664, 664, 958, 958, 961, 961, 987, 987, 988, 988, 1017, 1017, 1028, 1028, 1047, 1047, 1083, 1083, 1097, 1097, 1151, 1151]}, "dispersion_cm-1": {"(ζ, 0, 0)": {"ζ = 0": [0, 0, 0, 60, 65, 67, 68, 76, 78, 78, 83, 86, 87, 90, 93, 95, 99, "…", 1080, 1090, 1123, 1146, 1157], "ζ = 1/4*": [27, 27, 48, 60, 64, 69, 70, 73, 75, 78, 82, 82, 87, 87, 94, "…", 1086, 1089, 1113, 1146, 1155], "ζ = 1/2": [49, 49, 50, 50, 68, 68, 73, 73, 77, 77, 84, 84, 93, 93, 97, 97, 100, 100, 110, 110, 117, 117, 121, 121, 138, 138, 159, 159, 176, 176, "…", 1027, 1027, 1036, 1036, 1083, 1083, 1096, 1096, 1150, 1150]}, "(0, ζ, 0)": {"ζ = 0": [0, 0, 0, 60, 66, 67, 67, 76, 78, 79, 83, 87, 90, 93, 95, 96, 98, "…", 1080, 1119, 1142, 1157, 1164], "ζ = 1/4*": [26, 28, 41, 58, 64, 65, 66, 73, 75, 78, 83, 85, 86, 90, 90, "…", 1074, 1123, 1138, 1161, 1165], "ζ = 1/2": [46, 46, 50, 50, 64, 64, 68, 68, 74, 74, 80, 80, 85, 85, 89, 89, 97, 97, 106, 106, 122, 122, 132, 132, 142, 142, 154, 154, 177, 177, "…", 1027, 1027, 1033, 1033, 1061, 1061, 1131, 1131, 1164, 1164]}, "(0, 0, ζ)": {"ζ = 0": [0, 0, 0, 60, 65, 67, 67, 77, 78, 78, 83, 86, 87, 93, 95, 98, 100, "…", 1090, 1116, 1123, 1142, 1158], "ζ = 1/4*": [24, 27, 42, 61, 61, 66, 71, 74, 76, 77, 83, 83, 84, 88, 94, "…", 1088, 1118, 1122, 1145, 1156], "ζ = 1/2": [47, 47, 53, 53, 62, 62, 71, 71, 74, 74, 81, 81, 87, 87, 97, 97, 104, 104, 110, 110, 116, 116, 127, 127, 138, 138, 157, 157, 174, 174, "…", 1029, 1029, 1038, 1038, 1085, 1085, 1121, 1121, 1150, 1150]}}, "density_of_states": {"bin_width_cm-1": 100, "percent_of_modes": [17, 17, 12, 12, 4, 12, 4, 0, 0, 8, 8, 4]}, "mean_frequency_cm-1": 440, "mean_frequency_by_element_cm-1": {"Rb": 84, "V": 356, "P": 637, "O": 488}, "debye_temperature_of_the_mean_frequency_K": 844, "widest_gap_cm-1": 283, "branch_groups": [{"branches": 28, "range_cm-1": [0, 160], "kinetic_energy_percent": {"Rb": 42, "O": 39, "V": 12}}, {"branches": 32, "range_cm-1": [173, 465], "kinetic_energy_percent": {"O": 72, "V": 20}}, {"branches": 12, "range_cm-1": [523, 598], "kinetic_energy_percent": {"O": 76, "P": 15}}, {"branches": 4, "range_cm-1": [643, 674], "kinetic_energy_percent": {"O": 75, "P": 21}}, {"branches": 4, "range_cm-1": [957, 964], "kinetic_energy_percent": {"O": 92}}, {"branches": 4, "range_cm-1": [979, 999], "kinetic_energy_percent": {"O": 63, "P": 34}}, {"branches": 12, "range_cm-1": [1009, 1165], "kinetic_energy_percent": {"O": 65, "P": 27}}], "zero_point_energy_meV_per_atom": 81.8, "vibrational_free_energy_meV_per_atom": {"50 K": 81, "100 K": 79, "200 K": 68, "298 K": 49, "600 K": -40, "1000 K": -210}, "vibrational_entropy_J_per_K_mol_atoms": {"50 K": 2.5, "100 K": 7.0, "200 K": 14.8, "298 K": 21.0, "600 K": 34.8, "1000 K": 46.6}, "isochoric_heat_capacity_J_per_K_mol_atoms": {"50 K": 4.5, "100 K": 8.7, "200 K": 14.0, "298 K": 17.2, "600 K": 21.9, "1000 K": 23.7}, "isochoric_specific_heat_at_298_K_J_per_g_K": 0.557, "mean_on_site_force_constant_N_per_m": {"Rb": 40, "V": 586, "P": 1006, "O": 332}, "rms_displacement_along_one_axis_at_298_K_Å": {"Rb": 0.129, "V": 0.095, "P": 0.093, "O": 0.125}, "rms_displacement_along_one_axis_at_0_K_Å": {"Rb": 0.051, "V": 0.042, "P": 0.043, "O": 0.065}, "rms_displacement_by_axis_at_298_K_Å": {"Rb": {"a": 0.11, "b": 0.139, "c": 0.137}, "V": {"a": 0.096, "b": 0.092, "c": 0.097}, "P": {"a": 0.089, "b": 0.096, "c": 0.093}, "O": {"a": 0.127, "b": 0.126, "c": 0.121}}}, "structure": {"cell": {"a": 7.622, "b": 7.925, "c": 8.335}, "sites": [["Rb", "4a", 0.1204, 0.045, 0.2725], ["V", "4a", 0.1119, 0.4625, 0.621], ["P", "4a", 0.1249, 0.3197, 0.9036], ["O", "4a", 0.0203, 0.93, 0.6752], ["O", "4a", 0.0619, 0.1405, 0.9352], ["O", "4a", 0.0682, 0.3318, 0.4811], ["O", "4a", 0.1886, 0.3933, 0.0639], ["O", "4a", 0.232, 0.669, 0.272]], "relaxed_in": "r²SCAN+U (U = 1 eV on V)", "starting_structure": "a measured one from the Crystallography Open Database"}, "ground_state": {"method": "r²SCAN+U", "program": "dft", "energy_above_hull_meV_per_atom": 22, "magnetic_order": "ferromagnetic", "kind_of_order_is_decided_in_this_method": false}, "notes_on_the_results": {"notes": ["The zone's boundary is listed only where a wave doubles the cell. The softest mode there has 37% of its kinetic energy on O, 33% on Rb, 17% on V and 12% on P. O moves furthest.", "The forces are those of its calculated ferromagnetic order at 0 K.", "The remaining notes are on the crystal's structure and ground state.", "The crystal lies 22 meV per atom above another structure of this formula, one built by analogy with a form of RbTiPO₅, in space group Pna2_1.", "The magnetic order is undecided, since the lowest states are too close to rank with confidence.", "The gap depends on the order: in r²SCAN+U and on the same k-points, another state, with opposed spins and no net moment, has a gap that is 0.08 eV wider."]}, "run_times": {"this_property": ["r²SCAN+U single point, 217 runs (spin-polarised): from 31 s (32 atoms, 32 k-points) to 3.1 min (64 atoms, 16 k-points) on 16 vCPUs, summing to 5.2 h.", "PBEsol+U single point, 2 runs (32 atoms, 3×3×3 k-mesh, spin-polarised): 79 to 83 s each on 4 vCPUs (Intel Xeon).", "PBEsol+U single point (32 atoms, 96 k-points, spin-polarised): 63 s on 16 vCPUs (Intel Xeon).", "PBEsol+U search for the lowest filling of the orbitals (32 atoms, 8 k-points, spin-polarised, light settings): 60 s on 4 vCPUs (Intel Xeon).", "PBEsol+U relaxation (32 atoms, 3×3×3 k-mesh, spin-polarised, 6 steps): 38 s on 16 vCPUs (Intel Xeon).", "PBEsol+U single point with band energies, 2 runs (32 atoms, 96 k-points, spin-polarised): 60 s (bands at 11 k-points) and 72 s (bands at 57 k-points) on 16 vCPUs (Intel Xeon).", "PBEsol+U DFPT permittivity and Born charges with their ground state (32 atoms, 36 k-points, further k-points of its own for the field's response, spin-polarised): 2.4 min on 16 vCPUs (Intel Xeon).", "phonopy, phonon spectrum and thermal properties from given force constants (32 atoms): 7 s on 4 vCPUs (AMD EPYC).", "phonopy, phonon density of states from given force constants (32 atoms): 3 s on 4 vCPUs (AMD EPYC).", "phonopy, phonon dispersion from given force constants (32 atoms): 2 s on 4 vCPUs (AMD EPYC).", "Together these used 86 vCPU-hours."]}}